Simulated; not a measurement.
{"formula": "AgMgGaSe3", "space_group": "Cm", "property": "self-trapping of a carrier as a small polaron", "of": {"carrier": "hole"}, "method": {"name": "r²SCAN+rVV10 supercell at one k-point, searched from several distortions in PBEsol, with the carrier's self-interaction avoided by taking its energy from an orbital of the distorted, neutral cell and its forces from a run with a twentieth of it, and corrected for the cell's size", "program": "VASP 6.6.1, with our DFT code for the permittivities, and pydefect 0.10.1 for the correction", "known_error": "In 34 cases in oxides and halides, of which only three were free holes, it agreed with measurement on whether a carrier traps itself."}, "notes": ["A starting distortion around a single atom was calculated for Se and Ag, and for no other element.", "The remaining notes are on the crystal's structure and ground state.", "r²SCAN+rVV10 puts Cu's and Ag's filled d levels too high, so such a compound's gap is typically 0.6 to 1.1 eV too narrow, and can close."], "structure": {"cell": {"a": 13.7, "b": 4.051, "c": 6.013, "beta": 115.65}, "sites": [["Ag", "2a", 0, 0, 0], ["Mg", "2a", 0.3271, 0, 0.3167], ["Ga", "2a", 0.6588, 0, 0.6695], ["Se", "2a", 0.1665, 0, 0.4377], ["Se", "2a", 0.4977, 0, 0.7179], ["Se", "2a", 0.8182, 0, 0.0538]], "relaxed_in": "r²SCAN+rVV10", "starting_structure": "a calculated one, made by putting other elements into a structure from the Materials Project or the Crystallography Open Database and relaxing it with the learned potential PET-OMat"}, "values": {"trapping_energy_eV": 0.0}, "ground_state": {"method": "r²SCAN+rVV10", "program": "our DFT code", "energy_above_hull_meV_per_atom": 37, "magnetic_order": "none"}, "notes_on_the_results": {"notes": ["The supercell has 48 atoms, and its images lie 10.1 Å apart. In that cell, at one mean-value k-point, away from Γ, VASP relaxed six starting distortions with PBEsol, and then with r²SCAN+rVV10 the lowest that stayed localised and the likeliest that didn't. In r²SCAN+rVV10, at that k-point, the undistorted cell's highest filled orbital is 59% on Se and 38% on Ag, counting only what lies within spheres about the atoms. The hole's level is the energy of the highest filled orbital of the distorted, neutral cell.", "A localised hole is only metastable, and costs 0.24 eV more than a free one at the valence-band top. So the trapping energy is given as 0. Its level lies 0.09 eV below that edge, and the distortion costs 0.15 eV.", "15% of its orbital is on one Se, with 31% in all on three more Se and 32% in all on three Ag, up to 6.0 Å away. The first Se's bond to Ga, of 2.35 Å, lengthens by 0.04 Å, its bond to Mg, of 2.53 Å, lengthens by 0.05 Å, and its 2 bonds to Ag, of 2.63 Å, shorten by 0.03 Å.", "These energies already include pydefect's correction for the cell's small size, mostly for the ions' polarisation beyond it. It lowers the hole's energy by 0.09 eV and deepens its level by 0.16 eV, but those parts depend on the supercell, and only the totals belong to the crystal. The correction uses a high-frequency permittivity of 6.2 to 6.5 by axis, and a static permittivity of 8.3 to 9.9 by axis."]}, "run_times": {"this_property": ["Our DFT code, r²SCAN single point, 2 runs (6 atoms): 11 s (64 k-points) and 38 s (243 k-points) on 4 vCPUs (Intel Xeon).", "Our DFT code, r²SCAN single point with band energies, 2 runs (6 atoms, 144 k-points): 10 s (bands at 10 k-points) and 66 s (bands at 283 k-points) on 4 vCPUs.", "Our DFT code, r²SCAN DFPT Γ-point phonons, permittivity and Born charges with their ground state (6 atoms, 144 k-points, further k-points of its own for the field's response): 1.7 min on 4 vCPUs (AMD EPYC 9R45).", "pydefect, finite-size charge corrections, 5 runs: 2 to 4 s each on 4 vCPUs (AMD EPYC), summing to 17 s."]}}